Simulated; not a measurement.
{"formula": "Cu2ZnGeTe2S2", "space_group": "Fmm2", "property": "lattice thermal conductivity", "of": {"temperature_K": 300}, "method": {"name": "the phonons' Boltzmann equation with three-phonon, four-phonon and isotope scattering but none by electrons, and wave-like tunnelling between branches, on forces from r²SCAN", "program": "The DFT code, phono3py 4.13 and FourPhonon 1.3, with our own scripts for the force constants", "known_error": "In our test of r²SCAN near 300 K on 44 crystals that are bonded in three dimensions, it lay typically 13% above single crystals' measured values and 50% above polycrystals', and one in ten was off by a factor of 2. None of those was a metal or a magnet, or held hydrogen."}, "notes": ["Te and S are ordered here on sites with like surroundings, over which a real sample may mix them at random. The conductivity is the ordered model's. Scattering by disorder is left out, so the disordered alloy's may be several times lower, above all where it mixes unlike masses.", "The conductivity is a mean over directions, for the perfect lattice as it is at 0 K, whether or not that survives to this temperature.", "The force constants were fitted to the forces in 178 randomly displaced supercells, without the long-range forces of Born charges, which need a gap.", "In r²SCAN the crystal has no gap, or one of under 0.1 eV. Heat that electrons carry, which is most of a good metal's, is left out, and so is their scattering of phonons. In our test, InAs, InSb and black phosphorus, whose calculated gaps are under 0.1 eV, came within 13% of their measured conductivities. Cu, TiC and θ-TaN came within 15% of the lattice's part in published calculations that have that scattering, but W was 4 times as high. Al was about 2 to 3.5 times as high as published even without it. TiN, HfN, TaC and NbC, which were checked for their high values, were 4 to 9 times as high as published lattice parts.", "The strongest bonds set the cubic forces' share, which says little of a loosely held atom.", "The carriers' medians are weighted by the heat that each mode carries, and that of the free path needn't be the product of the other two. These medians follow whichever modes still carry the heat, so more scattering can raise them.", "Branches are counted from the lowest at each wavevector.", "The phonons' mesh has 1,260 wavevectors, and a listed mode's share of the heat is that of all its equivalent wavevectors together. The modes nearest Γ also stand for the longer waves that the mesh misses, so their shares, and those of the lowest frequencies, depend on the mesh.", "Tunnelling between branches is in the conductivity, and is left out of the shares of the heat and of the medians.", "The heat capacity and the diffusivity too are the vibrations' alone.", "The supercells' electrons are smeared by 0.2 eV, which weakens any anomaly that comes from the Fermi surface.", "Wavevectors q are in the reciprocal axes of the conventional cell.", "The values leave out spin–orbit coupling.", "The remaining notes are on the crystal's structure and ground state.", "r²SCAN puts Cu's and Ag's filled d levels too high, so such a compound's gap is typically 0.6 to 1.1 eV too narrow, and can close."], "structure": {"cell": {"a": 7.926, "b": 8.093, "c": 11.292}, "sites": [["Cu", "8b", 0.25, 0.25, 0], ["Zn", "4a", 0, 0, 0.2077], ["Ge", "4a", 0, 0, 0.7165], ["Te", "8c", 0, 0.2484, 0.3559], ["S", "8d", 0.2385, 0, 0.596]], "relaxed_in": "r²SCAN", "starting_structure": "a calculated one from the Open Quantum Materials Database"}, "values": {"conductivity_W_per_m_K": 5.7, "conductivity_by_axis_W_per_m_K": {"a": 6.1, "b": 6.5, "c": 4.7}, "isotopically_pure_conductivity_W_per_m_K": 5.8, "conductivity_in_100_nm_grains_W_per_m_K": 2.9, "conductivity_by_axis_within_one_100_nm_grain_W_per_m_K": {"a": 3.5, "b": 3.1, "c": 2.0}, "frequency_below_which_heat_is_carried_in_100_nm_grains_cm-1": {"50%": 46, "90%": 83}, "percent_of_heat_by_the_lowest_three_branches_in_100_nm_grains": 80, "lattice_thermal_diffusivity_mm2_per_s": 3.3, "isochoric_heat_capacity_MJ_per_m3_K": 1.72, "heat_carriers": {"median_free_path_nm": 84, "median_speed_km_per_s": 2.1, "median_lifetime_ps": 38, "percent_of_heat_capacity_that_carries_half_the_heat": 0.69}, "frequency_below_which_heat_is_carried_cm-1": {"50%": 37, "90%": 63}, "percent_of_heat_by_frequency_cm-1": {"0 to 10": 3, "10 to 20": 19, "20 to 30": 15, "30 to 40": 20, "40 to 50": 21, "50 to 60": 12, "60 to 70": 3, "70 to 80": 3, "80 to 90": 1, "over 90": 4}, "percent_of_heat_by_branch": {"1": 32, "2": 35, "3": 23, "4": 1, "5": 1, "6": 2, "7 to 24": 6}, "modes_that_carry_the_most_heat": [{"branch": 3, "at": "q = (1/9, 1/7, 0)", "equivalent_wavevectors": 4, "frequency_cm-1": 31, "speed_km_per_s": 4.1, "lifetime_ps": 87, "percent_of_heat": 3.1}, {"branch": 3, "at": "q = (0, 1/7, 0)", "equivalent_wavevectors": 2, "frequency_cm-1": 28, "speed_km_per_s": 4.6, "lifetime_ps": 110, "percent_of_heat": 3.0}, {"branch": 2, "at": "q = (0, 1/7, 0)", "equivalent_wavevectors": 2, "frequency_cm-1": 16, "speed_km_per_s": 2.6, "lifetime_ps": 320, "percent_of_heat": 2.8}, {"branch": 2, "at": "q = (0, 0, 1/5)", "equivalent_wavevectors": 2, "frequency_cm-1": 15, "speed_km_per_s": 2.5, "lifetime_ps": 330, "percent_of_heat": 2.8}, {"branch": 1, "at": "q = (1/9, 0, 0)", "equivalent_wavevectors": 2, "frequency_cm-1": 9, "speed_km_per_s": 1.8, "lifetime_ps": 890, "percent_of_heat": 2.7}, {"branch": 3, "at": "q = (0, 0, 1/5)", "equivalent_wavevectors": 2, "frequency_cm-1": 24, "speed_km_per_s": 4.0, "lifetime_ps": 120, "percent_of_heat": 2.6}, {"branch": 2, "at": "q = (1/9, 0, 1/5)", "equivalent_wavevectors": 4, "frequency_cm-1": 17, "speed_km_per_s": 2.3, "lifetime_ps": 230, "percent_of_heat": 2.4}, {"branch": 2, "at": "q = (0, 1/7, 1/5)", "equivalent_wavevectors": 4, "frequency_cm-1": 18, "speed_km_per_s": 2.1, "lifetime_ps": 260, "percent_of_heat": 2.4}], "heat_capacity_weighted_anharmonic_linewidth_percent_of_frequency": 2.6, "cubic_forces_at_classical_thermal_displacements_percent_of_harmonic": 21, "four_phonon_percent_of_heat_carrying_phonons_scattering": 13, "tunnelling_percent_of_conductivity": 2}, "ground_state": {"method": "r²SCAN", "program": "dft", "energy_above_hull_meV_per_atom": 87, "magnetic_order": "none"}, "notes_on_the_results": {"notes": ["The conductivity would be 16% higher without four-phonon scattering, and 1% lower in the relaxation-time approximation.", "Our own correction for the longest sound waves, which phono3py's mesh samples poorly, gives 14% of the conductivity.", "The grains' walls are taken to scatter every phonon. The conductivity in grains includes 0.10 W/(m K) of tunnelling, which was calculated again with the walls' scattering added to the modes' widths. The values by axis within one grain include tunnelling.", "By the fitted force constants, the lowest optical mode at Γ is 60 cm⁻¹, moving the atoms mostly along a, with 38% of its kinetic energy on Zn, 17% on Cu, 17% on Te, 17% on Ge and 12% on S; and the lowest mode of the waves that double the cell, at the zone-boundary point q = (1, 0, 0), is 37 cm⁻¹, moving the atoms mostly along a, with 61% of its kinetic energy on Te and 39% on Cu. Under 40 cm⁻¹ the fit can be off by tens of cm⁻¹, and can hide a weak instability. A mode can be low because its atoms are heavy, so these shares needn't show which atom is held most loosely.", "A separate calculation of its harmonic spectrum, by frozen waves, found no imaginary mode at its own wavevectors."]}, "run_times": {"this_property": ["Drawing of randomly displaced supercells: 1 s on 4 vCPUs (AMD EPYC).", "r²SCAN single point, 182 runs: from 13 s (24 atoms, 32 k-points) to 57 s (40 atoms, 60 k-points) on 16 vCPUs (AMD EPYC), summing to 65 min.", "phono3py and FourPhonon, phonon Boltzmann transport with three-phonon scattering and randomly sampled four-phonon processes, after a fit of force constants to given forces (8 atoms, 1,260 three-phonon q-points): 3.4 min on 16 vCPUs (AMD EPYC).", "Together these used 18 vCPU-hours."]}}